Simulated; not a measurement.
{"film": "CuAl2", "face": "θ-CuAl₂(001)", "precursor": "Cu(dmap)2", "co_reactants": ["AlH(CH3)2"], "abbreviations": {"Hdmap": "1-dimethylamino-2-propanol, C5H13NO", "dmap": "1-dimethylamino-2-propoxide, C5H12NO"}, "about": "A calculated cycle of thermal atomic layer deposition (ALD), in growth on one face of the film itself, so it says nothing of nucleation on another material. Its values are calculated, and use a measurement only where they say so. The precursor and the process may never have been tried, and volatility wasn't calculated. * marks an adsorbed species, (g) a gas and (s) a solid. Formulas show which atoms are joined, and no multiple bonds.", "caveat": "In rev-vdW-DF2's tests of this slab with Cl, CO and an adatom, a finer k-mesh than the energies' moved an energy of adsorption by up to 0.07 eV (5.8%), a wider cell (where the site was the same) by 0.02 eV (1.8%), and more held layers by 0.10 eV (8.0%), where the percentages are of those energies' mean size. The film is taken to be this form of the crystal, though it may grow in another, or be amorphous.", "series": ["Thermal ALD on θ-CuAl₂(001) with AlH(CH3)2, in which the metal's precursor changes", "Thermal ALD on θ-CuAl₂(001) from Cu(dmap)2, in which the co-reactant changes", "Thermal ALD from Cu(dmap)2 and AlH(CH3)2, in which the film or its face changes"], "conditions": "Cu(dmap)2 at 10 Pa for 2 s, then AlH(CH3)2 at 100 Pa for 10 s, each followed by 5 s in vacuum. Single AlH(CH3)2 units are in equilibrium with larger molecules, which are taken to land as such units with no barrier.", "method": {"slab": "The slab was cut from the crystal at rev-vdW-DF2's lattice (a = 6.044, c = 4.870 Å), and is 7.1 Å thick, with its lowest 55% of atoms held and Al outermost. In rev-vdW-DF2 it had the lowest surface energy of 29 endings of 9 low-index faces that aren't polar, each in its smallest cell, at chemical potentials midway between those of the film's equilibria with its two neighbouring solids.", "dft": "Plane-wave PAW DFT in our DFT code. Each adsorbed fragment and each step was calculated alone on a slab about 11 to 14 Å wide. Learned potentials proposed poses and paths, and rev-vdW-DF2 gave the structures and the adsorbates' harmonic vibrations. r²SCAN+rVV10, optB88-vdW and RPBE are single points on those. optB88-vdW is close kin to rev-vdW-DF2, so their agreement shows little. RPBE has no dispersion, and can leave a molecule unbound on those structures, which acts as a false barrier to its landing, so its kinetics means little for bulky precursors.", "network": "The steps were listed by rule: the loss of each ligand, the scissions of small fragments, chosen transfers of H and of ligands, and the ways to volatile products. A step outside that list may be faster. A metal complex or silane that any of our cycles doses is taken only in the pose in which it lands, even where a step makes it on the face. Some have a form that is lower by 0.2 to about 2 eV, so such a step can be far too slow. A larger ligand breaks down only by the one or two routes that a rough search with the learned potential PET-MAD found easiest, and takes H in one order. That choice matters: for one Ru precursor, adding other cycles' carbon fragments cut the growth 7 to 600 times, and the precursor's own deposition thousands of times. The co-reactant by itself runs on all this cycle's steps, which depend on the precursor's ligands, so its own deposit, and whether growth counts as self-limited, can differ greatly between cycles on one face.", "rates": "Harmonic transition-state theory, on the adsorbates' own modes less a saddle's lowest, with those under 50 cm⁻¹ raised to that, and ideal gases with their full entropy. There's no tunnelling, and equivalent paths count once. Diffusion and a molecule's landing in its adsorbed state are assumed to have no barrier. An atom joins or leaves a solid, with no barrier, as a bare adatom. On a flat face a lone one usually lies well above the solid, so the last ligand may leave more easily at a real step or island. A metal atom can also do so with one of the face's O, as at a kink, and in a further run with one halogen. Either can give etching, which may or may not be real. Where DFT's layers of a compound film's own elements, or of Al or Zn, gather into islands, atoms also pass straight between those and the solids, which can speed etching as well as growth, though a step's values are a lone adatom's. Other atoms first have to leave theirs.", "simulation": "Our own mean-field rate equations, with 15 sites a nm² and nothing fitted to measurements, ran from the clean face for up to 100 cycles. Residues can go on building up for thousands, so even a growth that isn't marked as still changing may later fall, or stop. By-products never return, one with a metal, Si or B but no C or H leaves no faster than its vapour pressure in that functional allows (where it isn't also a reactant, and the calculated solids and 100 Pa of O2 can make it up; RPBE's is often many powers of ten above the others', and can give false etching), and the face keeps its structure. In a cycle, residues stay on top and block the face, and a solid that their chemical potentials favour is only noted. The precursor was also run by itself, on the steps that all its cycles on this face share, and once more with its metal's carbides, nitrides, oxides and phosphides free to grow and one atomic layer of the film within reach. Any carbon of its own can also become graphite, with no barrier, in a third such run, and in no other. In those three its own O, and its N except on a nitride, are crowded as its other fragments are. No other solid has a surface of its own, so the model can miss the growth of an oxide that ends a real window. The cycles ended sooner only where they repeated exactly, or were very slow to integrate. Any others are marked as still changing if their deposit varied by over 5% plus 0.005 atoms a nm² in the last 30, unless they swing. A swing's mean can depend on the time steps. The metal and each calculated compound of the film's two elements can grow, with no barrier to nucleation or to mixing, though a bare metal atom reaches a compound only through its pure solid, and one atomic layer of the earlier film can react in each cycle, or in the whole of a reactant's run by itself. Many windows rest on that depth. Bare foreign adatoms that are under 1e-20 a site name no solid, unless the face also holds islands of them, or bare carbon chains.", "crowding": "A fragment's binding weakens as in DFT's layers of it, or of one with the same two or more atoms other than H, and steeply beyond the densest, which a small cell can make too sharp for a large ligand. Any other, and NH3, is raised by the layer's spreading pressure times its van der Waals footprint, and if it's volatile by at most its binding. Any attraction in DFT's layers is left out, unless single atoms gather into islands. A gas with a calculated vapour pressure counts as volatile above 1e-4 Pa, a sharp switch that can itself start or stop the growth. Only this cycle's own layers lend their curves, so another cycle on this face may crowd the same fragment differently. A molecule that may lie on top of the layer takes almost no room, so one that evaporates slowly can pile up past a layer. A metal complex's saddle is raised as its reactants are, and any other by the mean of its two sides. There are no hydrogen bonds between unlike species, so NH3 and H2O are hindered too much. In 5678 of our rev-vdW-DF2 calculations of a fragment or a saddle in a layer of another, made after this rule was chosen, the mean rise was 0.52 eV, and 0.80 eV by this rule, whose mean error was 0.50 eV (77% of the rises' mean size). 40% of those layers were of O, CO, Cl or F, and 75% on pure metals. A full layer can jam, since a step's products need their whole size in it, which can give a false lack of growth. Growth can be very sensitive to those sizes: making one residue 7% smaller cut one cycle's a hundredfold, and giving fragments that differ only in H their own sizes, in place of one, moved some onsets by over 200 K, in several functionals alike. The model also assumes that H crowds only H, that bare metal atoms crowd only each other, that a co-reactant's own O, N, halogen, Si, B, Al or Zn species crowd only each other (but for O beside a halide or oxide precursor), and that all the rest crowd each other. In DFT's layers those groups do crowd each other. The assumption stands in for a real layer's defects and for reactions on top of it, so the groups' amounts can add up to more than a real face holds. One further run has a single group. Where a layer was calculated in two cells, and its lone fragment binds more strongly in the wider one than in the narrower, that gain is left out, as is any smaller repulsion."}, "checks_against_measurements": ["This model missed our pass mark against published processes (70% of each outcome right, and temperatures within 50 K, better than guessing their median and 75% in order). So did an earlier version, whose cases guided its changes. It ran at its own doses, on flat faces, and is fitted to no case, but wasn't built blind to any. Growth counted, self-limited or not, at any temperature that the paper tried, unless one foreign solid stayed favoured. The figures are rev-vdW-DF2's. Its new cases are too few for a pass. Of 6 processes that grew the metal, it grew it in 3, but all of those are just old cases with one more dose. In 6 that grew an oxide or a nitride, it grew no metal, but nothing else either. For 7 precursors, its temperatures of decomposition were a mean 219 K from the published ones (42% of the absolute temperature; +162 K with its sign), or 120 K (23%; +40 K) if their carbon can become graphite, against 85 K for guessing their median. Many of the published ones are only upper bounds, and one is disputed. On the old cases, which are no test of the changes, it grew the metal in 19 of the 24 that did (RPBE in 4, and rev-vdW-DF2 in 2 if every adsorbate crowds every other), and wrongly in 3 of the 11 that didn't. It was off by 78 K (16%; +58 K) in 18 lowest reported temperatures of growth, against 47 K for guessing, and by 267 K (50%; +255 K) in 8 of decomposition, or 126 K (24%; +37 K) with graphite, against 86 K. Temperatures outside 50 to 650 °C count as those ends, and without graphite 9 of the 15 precursors didn't decompose below 650 °C. Most of the processes that grew the metal burn the ligands of Ru, Rh or Ir, and none confirms the model's growth from a chloride, or of a silicide or an aluminide.", "Against the tabulated enthalpies of 26 whole reactions of 12 precursors (halides, carbonyls and RuO₄), for each molecule of precursor, the mean absolute error was 1.57 eV (47% of the mean size) in rev-vdW-DF2, 1.59 (47%) in r²SCAN+rVV10, 1.94 (57%) in optB88-vdW and 1.76 (52%) in RPBE. Every one was too far uphill in every method, so the methods' spread doesn't show this error. VASP repeated three of them in all but RPBE, and was a further 0.05 to 0.36 eV uphill (2% to 13% of the error). In rev-vdW-DF2, 93 differences between them of over 0.3 eV (5.1 on average) were 15% off, and 95% had the right sign. So rev-vdW-DF2 missed our pass mark (0.5 eV and 15%). For 3 that burn two precursors' ligands, the mean absolute error was 5.53 eV (8.9% of the mean size) in rev-vdW-DF2, 4.46 (7.1%) in r²SCAN+rVV10, 5.67 (9.1%) in optB88-vdW and 4.88 (7.8%) in RPBE. So rev-vdW-DF2 missed our pass mark (the same).", "Against 15 barriers of small molecules on Ru, Rh, Ir and NiAl, derived from measurements (three are those of functionals that match molecular beams, one of them RPBE), the mean absolute error was 0.41 eV (46% of the mean size) in rev-vdW-DF2, 0.50 (55%) in r²SCAN+rVV10, 0.35 (39%) in optB88-vdW and 0.16 (18%) in RPBE. On average rev-vdW-DF2 put the 7 from the gas 0.56 eV (77%) too low, the 5 splittings on the surface 0.29 eV (31%) too low and the 3 recombinations 0.28 eV (22%) too high. In rev-vdW-DF2, 29 differences between them of over 0.2 eV (0.87 on average) were 58% off, and 86% had the right sign. So rev-vdW-DF2 missed our pass mark (0.2 eV and 25%, with differences under 50% off and 85% right in sign). RPBE met it. Trends between faces are barely tested. No measured case had a halogen, a precursor or a large ligand, or was on Mo or a silicide.", "Against 9 binding energies of H, O and small molecules on Ru, Rh and Ir, derived from measurements, the mean absolute error was 0.33 eV (29% of the mean size) in rev-vdW-DF2, 0.49 (43%) in r²SCAN+rVV10, 0.33 (29%) in optB88-vdW and 0.29 (25%) in RPBE. In rev-vdW-DF2, all of them were too strong. RPBE's error is mostly that of NH₃ and two alkanes, which it binds too weakly or not at all. In rev-vdW-DF2, 7 differences between them of over 0.2 eV (0.61 on average) were 25% off, and 100% had the right sign. So rev-vdW-DF2 missed our pass mark (0.2 eV and 25%, with differences under 50% off and 85% right in sign). Trends between faces are barely tested. No measured case had a halogen, a precursor or a large ligand, or was on Mo or a compound."], "this_network": {"fragments": 93, "steps": {"with a saddle": 147, "dropped, since a fragment of theirs falls apart by itself": 1}, "layers": 20}, "how_steps_are_given": "Each functional's list is the reaction energy and the barrier (electronic, in eV), and log10 of the rate constant per second at 200, 300 and 400 °C. All are for the bare face, and count from reactants that lie apart, so crowding changes them. A rate is the constant times each reactant's coverage, and a landing's is for one site at its dose's pressure. The bonds and the prefactor are rev-vdW-DF2's, and the prefactor goes with the electronic barrier at 300 °C. The lists of fastest steps rank only scissions, chosen transfers and desorption, and not additions or most other reverse steps, which may be faster.", "cycle": {"simulation": "rev-vdW-DF2's at 150 °C", "outcome": "growth, off the film's composition, with solid Al2O3 favoured; the co-reactant by itself, from the clean face, goes on depositing its own metal", "its mean cycle's balance for each Cu atom, to two figures, without traces but with side reactions, which an endless supply of gas can make huge": "0.3 CuAl(s) + Cu(dmap)2(g) + 50 [AlH(CH3)2]2(g) + 0.92 [AlH(CH3)2]3(g) + 1.3 AlH(CH3)2(g) → 1.3 CuAl2(s) + 32 Al(s) + 1.2 Al(dmap)(CH3)2(g) + 0.59 AlH2(dmap)(g) + 69 Al(CH3)3(g) + 0.1 CH3CHCHN(CH3)CH3(g) + 0.051 CH3NCH2(g) + 52 H2(g)", "route": "One closed route along that cycle's net flows, for one unit of CuAl2. Others run beside it, so its net reaction needn't be the balance.", "net": {"reaction": "Cu(dmap)2(g) + 4 [AlH(CH3)2]2(g) → CuAl2(s) + 2 Al(dmap)(CH3)2(g) + 4 Al(CH3)3(g) + 4 H2(g)", "electronic energy, and free energy at 200, 300 and 400 °C with each gas at 1 bar, in eV": {"rev-vdW-DF2": [-2.7, -6.12, -6.78, -7.44], "r²SCAN+rVV10": [-2.4, -5.82, -6.47, -7.14], "optB88-vdW": [-2.3, -5.72, -6.37, -7.04], "RPBE": [-2.61, -6.04, -6.69, -7.35]}, "agreement": "The functionals agree on the sign at 300 °C, where they differ by up to 0.41 eV, or 6% of its mean size.", "by_other_methods": {"about": "Enthalpy at 298 K, partly from measurement. The gases and the solid's free atoms are in each method, in Gaussians, with rev-vdW-DF2's vibrations. The atoms condense by their elements' measured enthalpies of sublimation (CRC Handbook, 2000), and a compound forms from its elements in rev-vdW-DF2. It has no spin–orbit coupling, whose lowering of a heavy atom would put deposition further downhill. No rate or simulation uses it. Against the tabulated enthalpies of 12 reductions of gaseous halides and oxides by H₂, the mean absolute error was 0.46 eV (20% of the mean size) in ωB97M-V, 0.55 (23%) in ωB97M(2) and 0.35 (15%) in CCSD(T). So ωB97M-V missed our pass mark (0.5 eV and 15%). On the 26 reactions by which the slabs' methods were checked, the mean absolute error was 0.72 eV (21% of the mean size) in ωB97M-V, 0.85 (25%) in ωB97M(2) and 0.32 (9.4%) in CCSD(T). On the 3 that burn ligands, the mean absolute error was 1.68 eV (2.7% of the mean size) in ωB97M-V, 1.68 (2.7%) in ωB97M(2) and 0.32 (2.1%) in CCSD(T) (on the 1 that gave a value). No scored case had Rh or Ir.", "enthalpy_at_25_°C_eV": {"ωB97M-V": -2.84, "ωB97M(2)": -2.74}}}, "doses": [{"dose": "Cu(dmap)2", "sum": "Cu(dmap)2(g) + 2 Al* → CuAl2(s) + 2 dmap*", "steps": [{"step": "Cu(dmap)2(g) → Cu(dmap)2*", "rev-vdW-DF2": [-4.84, 0.0, 3.7, 3.7, 3.6], "r²SCAN+rVV10": [-5.05, 0.0, 3.7, 3.7, 3.6], "optB88-vdW": [-5.02, 0.0, 3.7, 3.7, 3.6], "RPBE": [-2.65, 0.0, 3.7, 3.7, 3.6]}, {"step": "Cu(dmap)2* → Cu(dmap)* + dmap*", "rev-vdW-DF2": [-0.98, 0.18, 10.7, 11.0, 11.2], "r²SCAN+rVV10": [-1.18, 0.24, 10.1, 10.5, 10.8], "optB88-vdW": [-0.94, 0.15, 11.0, 11.3, 11.5], "RPBE": [-1.08, 0.06, 12.0, 12.1, 12.2], "bonds_at_the_saddle": "Cu–O 3.23 Å", "log10_prefactor": 12.6}, {"step": "Cu(dmap)* → Cu* + dmap*", "rev-vdW-DF2": [-0.16, 0.44, 8.3, 9.0, 9.6], "r²SCAN+rVV10": [-0.23, 0.41, 8.6, 9.3, 9.8], "optB88-vdW": [-0.22, 0.37, 9.0, 9.6, 10.1], "RPBE": [-0.05, 0.42, 8.4, 9.2, 9.7], "bonds_at_the_saddle": "Cu–N 3.15 Å", "log10_prefactor": 12.9}, {"step": "Cu* → Cu(s)", "reaction_energy_eV": {"rev-vdW-DF2": -0.4, "r²SCAN+rVV10": -0.4, "optB88-vdW": -0.36, "RPBE": -0.32}}, {"step": "1/2 Cu(s) + Al* → 1/2 CuAl2(s)", "times": "2", "reaction_energy_eV": {"rev-vdW-DF2": -0.31, "r²SCAN+rVV10": -0.4, "optB88-vdW": -0.26, "RPBE": -0.27}}]}, {"dose": "AlH(CH3)2", "sum": "4 [AlH(CH3)2]2(g) + 2 dmap* → 2 Al(dmap)(CH3)2(g) + 4 Al(CH3)3(g) + 2 Al* + 4 H2(g)", "steps": [{"step": "[AlH(CH3)2]2(g) → 2 AlH(CH3)2*", "times": "4", "rev-vdW-DF2": [-1.52, 0.0, 4.8, 4.4, 2.9], "r²SCAN+rVV10": [-1.68, 0.0, 4.9, 4.8, 4.2], "optB88-vdW": [-1.56, 0.0, 4.8, 4.5, 3.1], "RPBE": [-0.58, 0.0, 4.7, 3.1, 1.5]}, {"step": "AlH(CH3)2* → Al(CH3)2* + H*", "times": "4", "rev-vdW-DF2": [0.43, 0.45, 8.0, 8.8, 9.4], "r²SCAN+rVV10": [0.43, 0.61, 7.0, 8.1, 8.9], "optB88-vdW": [0.48, 0.48, 7.5, 8.4, 9.1], "RPBE": [0.51, 0.51, 7.1, 8.1, 8.8], "bonds_at_the_saddle": "Al–H 2.59 Å", "log10_prefactor": 12.8}, {"step": "AlH(CH3)2* → AlH(CH3)* + CH3*", "times": "4", "rev-vdW-DF2": [-0.07, 0.17, 9.7, 10.0, 10.2], "r²SCAN+rVV10": [0.03, 0.1, 10.4, 10.6, 10.7], "optB88-vdW": [-0.15, 0.22, 9.1, 9.5, 9.8], "RPBE": [-0.19, 0.28, 8.5, 9.0, 9.4], "bonds_at_the_saddle": "Al–C 2.66 Å", "log10_prefactor": 11.5}, {"step": "AlH(CH3)* → Al(CH3)* + H*", "times": "4", "rev-vdW-DF2": [0.34, 0.5, 8.5, 9.4, 10.1], "r²SCAN+rVV10": [0.33, 0.6, 7.5, 8.6, 9.3], "optB88-vdW": [0.43, 0.48, 8.7, 9.6, 10.2], "RPBE": [0.37, 0.44, 9.2, 10.0, 10.6], "bonds_at_the_saddle": "Al–H 3.47 Å", "log10_prefactor": 13.9}, {"step": "Al(CH3)* + dmap* → Al(dmap)(CH3)*", "times": "2", "rev-vdW-DF2": [-0.22, 0.66, 5.0, 6.2, 7.1], "r²SCAN+rVV10": [-0.01, 0.81, 3.4, 4.9, 5.9], "optB88-vdW": [-0.31, 0.58, 5.8, 6.9, 7.6], "RPBE": [-0.35, 0.59, 5.7, 6.8, 7.6], "bonds_at_the_saddle": "Al–O 2.81 Å", "log10_prefactor": 12.0}, {"step": "Al(CH3)* → Al* + CH3*", "times": "2", "rev-vdW-DF2": [-0.18, 0.32, 8.5, 9.1, 9.4], "r²SCAN+rVV10": [-0.04, 0.44, 7.2, 8.0, 8.5], "optB88-vdW": [-0.23, 0.31, 8.6, 9.1, 9.5], "RPBE": [-0.16, 0.45, 7.1, 7.9, 8.5], "bonds_at_the_saddle": "Al–C 2.38 Å", "log10_prefactor": 11.9}, {"step": "Al(dmap)(CH3)* + CH3* → Al(dmap)(CH3)2*", "times": "2", "rev-vdW-DF2": [0.09, 0.42, 6.5, 7.3, 7.8], "r²SCAN+rVV10": [-0.01, 0.29, 7.8, 8.4, 8.7], "optB88-vdW": [0.1, 0.49, 5.7, 6.6, 7.3], "RPBE": [0.42, 0.88, 1.6, 3.2, 4.3], "bonds_at_the_saddle": "Al–C 2.67 Å", "log10_prefactor": 11.0}, {"step": "Al(dmap)(CH3)2* → Al(dmap)(CH3)2(g)", "times": "2", "rev-vdW-DF2": [1.66, 1.66, 1.8, 4.7, 6.7], "r²SCAN+rVV10": [1.79, 1.79, 0.4, 3.6, 5.7], "optB88-vdW": [1.77, 1.77, 0.6, 3.7, 5.9], "RPBE": [0.19, 0.19, 13.0, 13.1, 13.1], "log10_prefactor": 19.3}, {"step": "Al(CH3)2* + CH3* → Al(CH3)3*", "times": "4", "rev-vdW-DF2": [0.06, 0.23, 9.2, 9.7, 10.0], "r²SCAN+rVV10": [0.05, 0.16, 10.0, 10.3, 10.5], "optB88-vdW": [0.02, 0.25, 9.0, 9.4, 9.8], "RPBE": [0.09, 0.38, 7.6, 8.3, 8.8], "bonds_at_the_saddle": "Al–C 2.66 Å", "log10_prefactor": 11.6}, {"step": "Al(CH3)3* → Al(CH3)3(g)", "times": "4", "rev-vdW-DF2": [0.98, 0.98, 7.4, 9.1, 10.2], "r²SCAN+rVV10": [1.14, 1.14, 5.8, 7.7, 9.1], "optB88-vdW": [1.03, 1.03, 6.9, 8.7, 9.9], "RPBE": [0.21, 0.21, 13.0, 13.1, 13.1], "log10_prefactor": 17.7}, {"step": "2 H* → H2*", "times": "4", "rev-vdW-DF2": [0.13, 0.76, 5.3, 6.6, 7.6], "r²SCAN+rVV10": [0.1, 0.66, 6.5, 7.6, 8.4], "optB88-vdW": [0.22, 0.9, 3.9, 5.5, 6.6], "RPBE": [0.07, 0.81, 4.8, 6.2, 7.2], "bonds_at_the_saddle": "H–H 1.10 Å", "log10_prefactor": 13.3}, {"step": "H2* → H2(g)", "times": "4", "rev-vdW-DF2": [0.05, 0.05, 11.3, 11.2, 11.2], "r²SCAN+rVV10": [0.05, 0.05, 11.3, 11.3, 11.2], "optB88-vdW": [0.06, 0.06, 11.2, 11.1, 11.1], "RPBE": [-0.01, 0.0, 12.0, 11.8, 11.6], "log10_prefactor": 11.7}]}]}, "competing_reactions": {"fastest_steps_of_each_reactant_and_ligand": {"Cu(dmap)2*": [{"step": "Cu(dmap)2* → Cu(dmap)* + dmap*", "values": "as above"}, {"step": "Cu(dmap)2* → Cu(CH3N(CH3)CH2C(CH3)O)(dmap)* + H*", "rev-vdW-DF2": [0.27, 1.51, 0.1, 2.6, 4.3], "r²SCAN+rVV10": [0.46, 1.81, -3.1, -0.1, 2.0], "optB88-vdW": [0.16, 1.43, 0.9, 3.2, 4.9], "RPBE": [0.36, 1.34, 1.8, 4.0, 5.5], "bonds_at_the_saddle": "C–H 1.97 Å", "log10_prefactor": 15.8}, {"step": "Cu(dmap)2* + H* → Cu(dmap)* + Hdmap*", "rev-vdW-DF2": [0.29, -0.3, 2.1, 3.7], "r²SCAN+rVV10": [0.24, 1.25, 0.0, 2.3, 3.9], "optB88-vdW": [0.46, 1.43, -1.9, 0.7, 2.6], "RPBE": [0.0, 1.27, -0.1, 2.2, 3.8], "bonds_at_the_saddle": "Cu–O 2.75 Å, O–H 1.23 Å", "log10_prefactor": 13.3}, {"step": "Cu(dmap)2* → Cu(dmap)2(g)", "rev-vdW-DF2": [4.84, 4.84, -31.0, -22.2, -16.0], "r²SCAN+rVV10": [5.05, 5.05, -33.2, -24.0, -17.6], "optB88-vdW": [5.02, 5.02, -32.8, -23.7, -17.3], "RPBE": [2.65, 2.65, -7.6, -2.9, 0.4], "log10_prefactor": 20.4}], "AlH(CH3)2*": [{"step": "AlH(CH3)2* → AlH(CH3)* + CH3*", "values": "as above"}, {"step": "AlH(CH3)2* → Al(CH3)2* + H*", "values": "as above"}, {"step": "AlH(CH3)2* → AlH(CH3)2(g)", "rev-vdW-DF2": [1.53, 1.53, 1.5, 4.2, 6.0], "r²SCAN+rVV10": [1.71, 1.71, -0.4, 2.6, 4.7], "optB88-vdW": [1.57, 1.57, 1.2, 3.9, 5.8], "RPBE": [0.97, 0.97, 7.5, 9.1, 10.2], "log10_prefactor": 17.7}], "dmap*": [{"step": "dmap* → CH3CHCH2N(CH3)CH3* + O*", "rev-vdW-DF2": [-1.3, 1.02, 3.7, 5.5, 6.7], "r²SCAN+rVV10": [-1.19, 1.15, 2.4, 4.4, 5.8], "optB88-vdW": [-1.41, 0.94, 4.5, 6.2, 7.3], "RPBE": [-1.37, 1.02, 3.8, 5.5, 6.8], "bonds_at_the_saddle": "C–O 2.05 Å", "log10_prefactor": 14.4}, {"step": "dmap* → CH3N(CH3)CH2CH(CH2)O* + H*", "rev-vdW-DF2": [0.26, 1.63, -2.4, 0.3, 2.2], "r²SCAN+rVV10": [0.37, 1.64, -2.5, 0.2, 2.1], "optB88-vdW": [0.15, 1.68, -2.9, -0.1, 1.9], "RPBE": [0.32, 1.72, -3.4, -0.5, 1.5], "bonds_at_the_saddle": "C–H 1.62 Å", "log10_prefactor": 14.6}, {"step": "dmap* → CH3N(CH3)CH2C(CH3)O* + H*", "rev-vdW-DF2": [0.34, 1.79, -4.1, -1.1, 1.0], "r²SCAN+rVV10": [0.48, 1.96, -5.9, -2.6, -0.2], "optB88-vdW": [0.25, 1.78, -4.0, -1.0, 1.1], "RPBE": [0.44, 1.78, -4.0, -1.0, 1.1], "bonds_at_the_saddle": "C–H 2.15 Å", "log10_prefactor": 14.6}], "CH3*": [{"step": "CH3* → CH2* + H*", "rev-vdW-DF2": [-0.02, 1.47, -2.2, 0.3, 2.0], "r²SCAN+rVV10": [-0.15, 1.42, -1.6, 0.7, 2.4], "optB88-vdW": [-0.06, 1.52, -2.7, -0.1, 1.7], "RPBE": [0.11, 1.64, -4.0, -1.2, 0.8], "bonds_at_the_saddle": "C–H 1.74 Å", "log10_prefactor": 13.2}, {"step": "CH3* → CH3(g)", "rev-vdW-DF2": [2.27, 2.27, -7.6, -3.6, -0.8], "r²SCAN+rVV10": [2.11, 2.11, -5.8, -2.1, 0.4], "optB88-vdW": [2.3, 2.3, -7.8, -3.8, -1.0], "RPBE": [1.95, 1.95, -4.1, -0.8, 1.6], "log10_prefactor": 16.4}]}, "the_precursor_alone": {"about": "One dose and purge of the precursor on the clean face at 400 °C, in rev-vdW-DF2's simulation.", "gases_given_off_less_taken_up_per_nm2": {"Cu(dmap)2(g)": -9.0, "CH3CHCH2(g)": 9.0, "CH3NCH2(g)": 8.7, "H2(g)": 6.9, "CH3CHCHN(CH3)CH3(g)": 4.6, "Hdmap(g)": 1.0, "CH3N(CH3)CH2CHCH2(g)": 0.54}, "left_on_each_nm2": {"O*": 14, "Al(dmap)*": 2.5, "Al*": 0.58, "Cu*": 0.22, "N*": 0.07}, "one_of_its_routes": "11/7 CuAl2(s) + Cu(dmap)2(g) → 2/7 Cu9Al4(s) + 2 Al(dmap)*", "steps": [{"step": "Cu(dmap)2(g) → Cu(dmap)2*", "values": "as above"}, {"step": "Cu(dmap)2* → Cu(dmap)* + dmap*", "values": "as above"}, {"step": "Cu(dmap)* → Cu* + dmap*", "values": "as above"}, {"step": "Cu* → Cu(s)", "values": "as above"}, {"step": "9/14 CuAl2(s) → 1/14 Cu9Al4(s) + Al*", "times": "1.062", "reaction_energy_eV": {"rev-vdW-DF2": 0.19, "r²SCAN+rVV10": 0.25, "optB88-vdW": 0.14, "RPBE": 0.15}}, {"step": "Al* + dmap* → Al(dmap)*", "times": "2", "note": "Its top is the highest of several saddles.", "rev-vdW-DF2": [0.23, -0.7, 1.7, 3.4], "r²SCAN+rVV10": [0.33, 1.41, -2.1, 0.5, 2.4], "optB88-vdW": [0.24, 1.3, -0.9, 1.5, 3.2], "RPBE": [0.02, 1.14, 0.8, 2.9, 4.4], "bonds_at_the_saddle": "Al–N 2.15 Å", "log10_prefactor": 12.9}, {"step": "9/4 Cu(s) + Al* → 1/4 Cu9Al4(s)", "times": "4/9", "reaction_energy_eV": {"rev-vdW-DF2": -0.75, "r²SCAN+rVV10": -0.91, "optB88-vdW": -0.67, "RPBE": -0.72}}, {"step": "2 CuAl2(s) → Cu2Al3(s) + Al*", "times": "4/9", "reaction_energy_eV": {"rev-vdW-DF2": 0.22, "r²SCAN+rVV10": 0.17, "optB88-vdW": 0.11, "RPBE": 0.2}}, {"step": "9/19 Cu2Al3(s) → 2/19 Cu9Al4(s) + Al*", "times": "0.9383", "reaction_energy_eV": {"rev-vdW-DF2": 0.17, "r²SCAN+rVV10": 0.29, "optB88-vdW": 0.15, "RPBE": 0.12}}]}, "by_thermodynamics": {"about": "Each reactant's most favourable overall reaction by itself or with the film, whatever its rate, among the calculated solids and this network's gases, by rev-vdW-DF2's free energy at 300 °C.", "Cu(dmap)2": {"reaction": "53/3 CuAl2(s) + Cu(dmap)2(g) → 2/3 Al2O3(s) + 10/3 Al4C3(s) + 56/3 CuAl(s) + 2 AlN(s) + 12 H2(g)", "electronic energy, and free energy at 200, 300 and 400 °C with each gas at 1 bar, in eV": {"rev-vdW-DF2": [-14.65, -22.4, -23.42, -24.47], "r²SCAN+rVV10": [-16.7, -24.45, -25.47, -26.52], "optB88-vdW": [-17.44, -25.18, -26.21, -27.25], "RPBE": [-9.52, -17.27, -18.29, -19.34]}, "agreement": "The functionals agree on the sign at 300 °C, where they differ by up to 7.92 eV, or 34% of its mean size."}, "AlH(CH3)2": {"reaction": "5/3 CuAl2(s) + AlH(CH3)2(g) → 2/3 Al4C3(s) + 5/3 CuAl(s) + 7/2 H2(g)", "electronic energy, and free energy at 200, 300 and 400 °C with each gas at 1 bar, in eV": {"rev-vdW-DF2": [-0.55, -1.9, -2.07, -2.25], "r²SCAN+rVV10": [-0.7, -2.04, -2.22, -2.4], "optB88-vdW": [-0.76, -2.11, -2.28, -2.46], "RPBE": [0.45, -0.9, -1.07, -1.25]}, "agreement": "The functionals agree on the sign at 300 °C, where they differ by up to 1.21 eV, or 63% of its mean size."}}, "decomposition_in_the_gas": {"method": "Single points in Gaussian bases in our DFT code, on PBE0-D3(BJ) structures, for the single steps that a search with the learned potential OrbMol-v2 found likeliest. Saddles have transition-state theory's rates, and bonds that break without one a ceiling, from rejoining at every collision. The rates are for 10 Pa of the vapour in 100 Pa of N2, and are forward ones alone, so less is lost where the products rejoin. Surfaces, chains and routes of several steps aren't counted, and can be far faster. Against 5 measured rates of silanes' and aluminium alkyls' eliminations at high pressure, the rates were off by a mean factor of 18.1 in ωB97M-V, 19.8 in PBE0-D3(BJ) and 86.0 in r²SCAN-D4. As free-energy barriers, in ωB97M-V, 8 differences between them of over 0.2 eV (0.68 on average) were 29% off, and 100% had the right sign. So ωB97M-V missed our pass mark (tenfold, with differences under 50% off and 85% right in sign). No transition metal's rate was checked, nor the slowing at low pressure. These rates aren't in the simulation.", "Cu(dmap)2": {"fastest_at_400_°C": "Cu(dmap)2 → CuH(dmap) + CH3N(CH3)CH2C(CH3)O", "log10 of the calculated channels' forward rate per second at 200, 300 and 400 °C": {"ωB97M-V": [-3.4, -0.4, 1.7], "PBE0-D3(BJ)": [-2.5, 0.4, 2.4], "r²SCAN-D4": [-1.3, 1.3, 3.2], "ωB97M(2)": [-3.2, -0.2, 1.9]}}, "AlH(CH3)2": {"fastest_at_400_°C": "AlH(CH3)2 → AlH(CH3) + CH3", "log10 of a ceiling on the calculated channels' forward rate per second at 200, 300 and 400 °C": {"ωB97M-V": [-20.9, -14.0, -9.5], "PBE0-D3(BJ)": [-19.9, -12.5, -7.8], "r²SCAN-D4": [-18.8, -11.5, -6.9], "ωB97M(2)": [-21.1, -13.9, -9.3], "CCSD(T)": [-20.2, -13.2, -8.7]}, "notes_on_the_results": {"doubts": ["The splitting of Al2H2(CH3)4 or Al3H3(CH3)6 isn't counted as decomposition. In ωB97M-V, under 0.1% of the formula units in 10 Pa are single AlH(CH3)2 at 100 °C, and 99.9% at 400 °C. The total lacks their reactions with each other, and the oligomers' own channels."]}}}}, "simulated_growth": {"about": "Simulated every 25 °C. Growth is the metal's atoms a nm² in the last cycle, and counts from 0.15. It's unlimited, as in chemical vapour deposition, if it's over 30 or if a dose of the precursor by itself still deposits over a quarter as much after 200 to 1,900 s of it, on the shared steps, which lack any traps or routes that this cycle's add. That deposit may then still be changing, by tenfold or more. What one reactant deposits otherwise is named at about that share, and etching is a net loss of the metal. Such rates assume an endless supply of gas. Self-limited growth needn't be saturated, since the cycle may clear the residues that stop a reactant by itself. A window is where growth is self-limited, the metal's share of the deposit is within 9 at.% of the film's, the precursor doesn't go on depositing with its residues, and no foreign solid is named. One is named only if it's favoured at the end of every dose (in unlimited growth, of the precursor's), among the elements and the incomplete set of compounds, nearly all binary, that were calculated. The face also has to hold over one atom a nm² of each of its foreign elements, even if only in whole ligands, so a solid may be favoured within a window too. Of several, the one that gains most for each of its atoms is named, though another may be more stable. All four functionals put every checked deposition from a halide, a carbonyl or RuO4 too far uphill, by about half of its enthalpy's mean size, so a lack of growth, or etching, may be false even where they agree.", "doubt": "As the precursor lands, a ligand already lets go of much of its hold on the metal, so its binding includes that, and its first barriers aren't those of the whole molecule. Whether a search finds such a form is partly chance, and can make similar precursors' binding differ by over 2 eV. The precursor's carbon has no sink in the model's main runs, so any that stays shuts the face, and limits the growth by assumption. A lack of deposition by the precursor alone, or a window's upper end, is therefore no sign that it's stable. In the other limit, if its carbon can also become graphite with no barrier, which may be too easy, the precursor alone still stops up to 650 °C in rev-vdW-DF2. Other residues, or fragments that don't reach bare C, can still shut the face, so that is no sign of stability either. At 150 °C in rev-vdW-DF2 the cycles don't settle, but swing, and their mean is given. Such swings need the model's uniform layer, and may not be real. Near or below the simulated amounts of dmap* and O*, DFT's layers rebuild the face or react, so their saturation is unsure, and a real face may go on reacting.", "rev-vdW-DF2": {"outcomes": {"50 to 100 °C": "no growth of CuAl2, with solid Al2O3 favoured; the co-reactant by itself, from the clean face, goes on depositing its own metal", "125 °C": "no growth of CuAl2, with solid AlN favoured; the co-reactant by itself, from the clean face, goes on depositing its own metal", "150 °C": "growth, off the film's composition, with solid Al2O3 favoured; the co-reactant by itself, from the clean face, goes on depositing its own metal", "175 to 300 °C": "the cycles deposit an excess of the co-reactant's metal, off the film's composition, with solid C favoured; the co-reactant by itself, from the clean face, goes on depositing its own metal", "325 to 450 °C": "the cycles deposit an excess of the co-reactant's metal, off the film's composition, with solid Al2O3 favoured; the co-reactant by itself, from the clean face, goes on depositing its own metal", "475 °C": "the cycles deposit an excess of the co-reactant's metal, off the film's composition, with solid AlN favoured; the co-reactant by itself, from the clean face, goes on depositing its own metal", "500 °C": "the cycles deposit an excess of the co-reactant's metal, off the film's composition, with solid Al2O3 favoured; the co-reactant by itself, from the clean face, goes on depositing its own metal", "525 to 575 °C": "the cycles deposit an excess of the co-reactant's metal, off the film's composition, with solid C favoured; the co-reactant by itself, from the clean face, goes on depositing its own metal", "600 to 650 °C": "the cycles deposit an excess of the co-reactant's metal, off the film's composition, with solid Al2O3 favoured; the co-reactant by itself, from the clean face, goes on depositing its own metal"}, "°C": [100, 150, 200, 250, 300, 350, 400], "Cu in a cycle": [0, 0.19, 1.3, 1.1, 1.1, 1.2, 1.2], "Al in a cycle": [0.0054, 6.3, 1800, 11000, 49000, 140000, 230000], "Cu from the precursor alone, with no sink for its carbon": [0, 0.007, 0.014, 0, 0, 0, 0], "Cu from the precursor alone, if its residues can form solids, and its carbon graphite, with no barrier": [0, 0.007, 0.014, 0, 0, 0, 0], "atoms from AlH(CH3)2 alone, in one dose after a long exposure of the clean face": [880, 13000, 110000, 620000, 2500000, 4500000, 4200000], "still_changing_in_the_last_cycle": "125, 250 to 275 and 575 °C", "where_the_layer_swings_from_cycle_to_cycle_so_that_the_last_ones'_mean_is_given": "150 and 600 to 625 °C", "C left in broken ligands by its first dose": [0, 5.3, 3.6, 0, 0, 0.0098, 0.013], "at_125_°C_where_the_cycles_give_no_growth": {"left_on_each_nm2": {"Al*": 6.3, "dmap*": 3.4, "Al(dmap)*": 2.5, "O*": 2.2}, "most_limiting_step": "AlH(CH3)2* → AlH(CH3)* + CH3*, in the dose and purge of AlH(CH3)2. Its barrier on the bare face is 0.17 eV. Made ten times faster both ways, it raises the growth a few cycles later from 0.033 to 3.5, the most of 9 tried that pile up no residue. Over the last 20 of 200 more cycles the mean growth is 2 with that haste, and 0.026 without."}}, "r²SCAN+rVV10": {"outcomes": {"50 °C": "no growth of CuAl2, with solid Al2O3 favoured; the co-reactant by itself, from the clean face, goes on depositing its own metal", "75 °C": "the cycles deposit an excess of the co-reactant's metal, off the film's composition, with solid Al2O3 favoured; a dose converts or removes nearly all of the main solid within reach, so the amounts may depend on that assumed depth; the co-reactant by itself, from the clean face, goes on depositing its own metal", "100 to 275 °C": "the cycles deposit an excess of the co-reactant's metal, off the film's composition, with solid Al2O3 favoured; the co-reactant by itself, from the clean face, goes on depositing its own metal", "300 to 400 °C": "the cycles deposit an excess of the co-reactant's metal, with solid Al2O3 favoured; the co-reactant by itself, from the clean face, goes on depositing its own metal", "425 to 550 °C": "the cycles deposit an excess of the co-reactant's metal, off the film's composition, with solid Al2O3 favoured; the co-reactant by itself, from the clean face, goes on depositing its own metal", "575 °C": "the cycles deposit an excess of the co-reactant's metal, off the film's composition, with solid AlN favoured; the co-reactant by itself, from the clean face, goes on depositing its own metal", "600 to 650 °C": "the cycles deposit an excess of the co-reactant's metal, off the film's composition, with solid Al2O3 favoured; the co-reactant by itself, from the clean face, goes on depositing its own metal"}, "°C": [100, 150, 200, 250, 300, 350, 400], "Cu in a cycle": [5.1, 2.2, 1.3, 1.3, 0, 0, 0.056], "Al in a cycle": [770, 14000, 8000, 26000, 41000, 100000, 270000], "Cu from the precursor alone, with no sink for its carbon": [0, 0.0062, 0.023, 0, 0, 0, 0], "Cu from the precursor alone, if its residues can form solids, and its carbon graphite, with no barrier": [0, 0.0062, 0.023, 0, 0, 0, 0], "atoms from AlH(CH3)2 alone, in one dose after a long exposure of the clean face": [900, 14000, 28000, 290000, 2000000, 5700000, 4800000], "still_changing_in_the_last_cycle": "150, 225 and 400 to 525 °C", "C left in broken ligands by its first dose": [0, 1.6, 5.6, 3.5, 0, 0, 0], "at_50_°C_where_the_cycles_give_no_growth": {"left_on_each_nm2": {"dmap*": 4.1, "Al(dmap)*": 2.5}, "most_limiting_step": "Al(dmap)(CH3)* + CH3* → Al(dmap)(CH3)2*, in the dose and purge of AlH(CH3)2. Its barrier on the bare face is 0.29 eV. Made ten times faster both ways, it raises the growth a few cycles later from 4.7e-06 to 9e-06, the most of 6 tried that pile up no residue. Over the last 20 of 200 more cycles the mean growth is 3.5e-05 with that haste, and 2.2e-05 without."}}, "optB88-vdW": {"outcomes": {"50 to 75 °C": "no growth of CuAl2, with solid Al2O3 favoured; the co-reactant by itself, from the clean face, goes on depositing its own metal", "100 to 150 °C": "no growth of CuAl2, with solid AlN favoured; the co-reactant by itself, from the clean face, goes on depositing its own metal", "175 °C": "growth, off the film's composition, with solid C favoured; the co-reactant by itself, from the clean face, goes on depositing its own metal", "200 °C": "the cycles deposit an excess of the co-reactant's metal, off the film's composition, with solid AlN favoured; the co-reactant by itself, from the clean face, goes on depositing its own metal", "225 to 300 °C": "the cycles deposit an excess of the co-reactant's metal, off the film's composition, with solid C favoured; the co-reactant by itself, from the clean face, goes on depositing its own metal", "325 to 375 °C": "the cycles deposit an excess of the co-reactant's metal, off the film's composition, with solid Al2O3 favoured; the co-reactant by itself, from the clean face, goes on depositing its own metal", "400 °C": "the cycles deposit an excess of the co-reactant's metal, with solid Al2O3 favoured; the co-reactant by itself, from the clean face, goes on depositing its own metal", "425 to 525 °C": "the cycles deposit an excess of the co-reactant's metal, off the film's composition, with solid AlN favoured; the co-reactant by itself, from the clean face, goes on depositing its own metal", "550 to 650 °C": "the cycles deposit an excess of the co-reactant's metal, off the film's composition, with solid Al2O3 favoured; the co-reactant by itself, from the clean face, goes on depositing its own metal"}, "°C": [100, 150, 200, 250, 300, 350, 400], "Cu in a cycle": [0, 0.061, 1.4, 1.3, 1.2, 0.32, 0.038], "Al in a cycle": [0, 0.051, 57, 380, 3000, 9800, 21000], "Cu from the precursor alone, with no sink for its carbon": [0, 0.025, 0.01, 0, 0, 0, 0], "Cu from the precursor alone, if its residues can form solids, and its carbon graphite, with no barrier": [0, 0.025, 0.01, 0, 0, 0, 0], "atoms from AlH(CH3)2 alone, in one dose after a long exposure of the clean face": [28, 500, 5300, 38000, 180000, 670000, 1500000], "still_changing_in_the_last_cycle": "150 to 175, 275 to 300 and 425 to 475 °C", "C left in broken ligands by its first dose": [0, 0, 3.3, 0, 0, 0.044, 0.02], "at_150_°C_where_the_cycles_give_no_growth": {"left_on_each_nm2": {"O*": 9.0, "Al*": 2.6, "Al(dmap)*": 2.5, "dmap*": 1.5}, "most_limiting_step": "dmap* → CH3CHCH2N(CH3)CH3* + O*, in the dose and purge of AlH(CH3)2. Its barrier on the bare face is 0.94 eV. Made ten times faster both ways, it raises the growth a few cycles later from 0.066 to 0.41, the most of 2 tried that pile up no residue. Over the last 20 of 200 more cycles the mean growth is 2.9 with that haste, and 0.05 without."}}, "RPBE": {"outcomes": {"50 °C": "self-limited growth, off the film's composition, with solid Al2O3 favoured", "75 to 100 °C": "growth, off the film's composition, with solid Al2O3 favoured; the co-reactant by itself, from the clean face, goes on depositing its own metal", "125 °C": "growth, with solid Al2O3 favoured; the co-reactant by itself, from the clean face, goes on depositing its own metal", "150 °C": "growth, off the film's composition, with solid Al2O3 favoured; the co-reactant by itself, from the clean face, goes on depositing its own metal", "175 to 225 °C": "the cycles deposit an excess of the co-reactant's metal, with solid Al2O3 favoured; the co-reactant by itself, from the clean face, goes on depositing its own metal", "250 °C": "the cycles deposit an excess of the co-reactant's metal, off the film's composition, with solid Al2O3 favoured; the co-reactant by itself, from the clean face, goes on depositing its own metal", "275 to 425 °C": "the cycles deposit an excess of the co-reactant's metal, with solid Al2O3 favoured; the co-reactant by itself, from the clean face, goes on depositing its own metal", "450 to 650 °C": "the cycles deposit an excess of the co-reactant's metal, off the film's composition, with solid Al2O3 favoured; the co-reactant by itself, from the clean face, goes on depositing its own metal"}, "°C": [100, 150, 200, 250, 300, 350, 400], "Cu in a cycle": [1.2, 0.42, 0, 1.2, 0, 0, 0], "Al in a cycle": [1.3, 3.4, 17, 130, 120, 220, 910], "Cu from the precursor alone, with no sink for its carbon": [0, 0, 0, 0, 0, 0, 0], "Cu from the precursor alone, if its residues can form solids, and its carbon graphite, with no barrier": [0, 0, 0, 0, 0, 0, 0], "atoms from AlH(CH3)2 alone, in one dose after a long exposure of the clean face": [2.6, 48, 320, 810, 1100, 1200, 1700], "still_changing_in_the_last_cycle": "275, 325 and 425 to 500 °C", "C left in broken ligands by its first dose": [0, 0, 0, 0, 0, 0, 0.0075]}, "rev-vdW-DF2, if every adsorbate crowds every other": {"50 to 200 °C": "no growth of CuAl2, with solid Al2O3 favoured; the co-reactant by itself, from the clean face, goes on depositing its own metal", "225 °C": "no growth of CuAl2, with solid Al2O3 favoured", "250 to 475 °C": "no growth of CuAl2, with solid Al2O3 favoured; the co-reactant by itself, from the clean face, goes on depositing its own metal", "500 to 575 °C": "no growth of CuAl2, with solid AlN favoured; the co-reactant by itself, from the clean face, goes on depositing its own metal", "600 to 650 °C": "the cycles deposit an excess of the co-reactant's metal, with solid AlN favoured; the co-reactant by itself, from the clean face, goes on depositing its own metal"}}, "one_simulated_cycle": {"about": "The mean of the last 50 of the 100 cycles, which swing, of rev-vdW-DF2's simulation at 150 °C, on each nm². Only the largest amounts are given.", "doses": [{"dose": "Cu(dmap)2", "gases_given_off_less_taken_up": {"Cu(dmap)2(g)": -0.19, "CH3NCH2(g)": 0.0074, "CH3CHCHN(CH3)CH3(g)": 0.006}, "left_after_its_purge": {"O*": 10, "Al*": 8.7, "Al(dmap)*": 2.5, "dmap*": 0.78, "CH2*": 0.08}, "change_in_solids": {"Al(s)": -0.23, "CuAl2(s)": 0.12, "CuAl(s)": 0.063}}, {"dose": "AlH(CH3)2", "gases_given_off_less_taken_up": {"Al(CH3)3(g)": 13, "H2(g)": 9.7, "[AlH(CH3)2]2(g)": -9.4, "AlH(CH3)2(g)": -0.24, "Al(dmap)(CH3)2(g)": 0.23, "[AlH(CH3)2]3(g)": -0.17, "AlH2(dmap)(g)": 0.11}, "left_after_its_purge": {"O*": 10, "Al*": 8.8, "Al(dmap)*": 2.4, "dmap*": 0.48, "CH2*": 0.081}, "change_in_solids": {"Al(s)": 6.1, "CuAl2(s)": 0.12, "CuAl(s)": -0.12}}]}, "simulated_window_up_to_400_°C": {"rev-vdW-DF2": "none", "r²SCAN+rVV10": "none", "optB88-vdW": "none", "RPBE": "none", "agreement": "No functional has one.", "rev-vdW-DF2, if every adsorbate crowds every other": "none", "self-limited growth, without the window's other conditions": {"rev-vdW-DF2": "none", "r²SCAN+rVV10": "none", "optB88-vdW": "none", "RPBE": "50 °C"}}}